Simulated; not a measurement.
{"formula": "TaVPd4", "space_group": "Pmmm", "property": "plasma frequency and Fermi velocity", "method": {"name": "r²SCAN", "program": "The DFT code and BoltzTraP2 26.3.1", "known_error": "In our tests on 28 metals, its plasma frequencies missed the measured ones by 13% in the median and were mostly too high, most of all in the magnets Fe and FeSn, at 1.7 and 2.6 times the measured."}, "notes": ["BoltzTraP2 interpolated the bands from 1296 irreducible k-points. The sums over the Fermi surface are at 300 K, without spin–orbit coupling. The plasma frequency is Drude's, unscreened. All electrons are taken to have one mean free path λ, which isn't calculated. Correlations that make electrons heavier are left out.", "These are the figures of the magnetic order that is given, and can change much with that order.", "The remaining notes are on the crystal's structure and ground state.", "r²SCAN can give a metal moments that are too large, or that the real one lacks, and can choose the wrong order."], "values": {"plasma_frequency_eV": 3.0, "rms_fermi_velocity_1e5_m_per_s": 2.95, "resistivity_times_mean_free_path_1e-16_ohm_m2": 18.5, "lowest_plasma_frequency_eV": 2.49, "highest_plasma_frequency_eV": 3.47, "resistivity_times_mean_free_path_along_best_axis_1e-16_ohm_m2": 14.7, "resistivity_times_mean_free_path_along_worst_axis_1e-16_ohm_m2": 27.4}, "structure": {"cell": {"a": 2.813, "b": 3.843, "c": 8.344}, "sites": [["Ta", "1a", 0, 0, 0], ["V", "1h", 0.5, 0.5, 0.5], ["Pd", "2q", 0, 0, 0.3381], ["Pd", "2t", 0.5, 0.5, 0.168]], "relaxed_in": "r²SCAN", "starting_structure": "a calculated one from the Open Quantum Materials Database"}, "ground_state": {"method": "r²SCAN", "program": "dft", "energy_above_hull_meV_per_atom": 29, "magnetic_order": "antiferromagnetic"}, "notes_on_the_results": {"notes": ["The plasma frequency is 3.47 eV along a, 2.94 along b and 2.49 along c, with a root mean square of 3.00. On their own k-mesh, these sums have 0.59 states per eV and atom at the Fermi level.", "The resistivity times λ is 14.7 × 10⁻¹⁶ Ω m² along a, 17.5 along b and 27.4 along c, with a harmonic mean of 18.5."]}, "run_times": {"this_property": ["r²SCAN single point with band energies, 10 runs (12 atoms, 486 k-points, spin-polarised): from 45 s (bands at 254 k-points) to 1.7 min (bands at 320 k-points) on 16 vCPUs (Intel Xeon), summing to 12 min.", "BoltzTraP2, band interpolation and Boltzmann transport, 4 runs (12 atoms, 14 bands): from 5 s (82 irreducible k-points) to 13 s (1,296 irreducible k-points) on 4 vCPUs (Intel Xeon), summing to 34 s.", "Together these used 3.2 vCPU-hours."]}}